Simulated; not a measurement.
{"formula": "LaAuAl4Si2", "space_group": "R-3m", "property": "Mössbauer parameters", "of": {"nucleus": "197Au"}, "method": {"name": "r²SCAN", "program": "dft", "known_error": "Those of linear gold(I) were 11 to 38% too small, and those of square-planar gold(III) up to 1.9 mm/s off, most of all where the measured one is near zero."}, "notes": ["Spin–orbit coupling is left out, which can move the gradients at and beside Au. In our tests it moved some heavy elements' by next to nothing, and Bi's in Bi₂Se₃ by over half.", "The line was fitted to shifts from −1.47 to +2.45 mm/s, so one outside that range may be further off."], "structure": {"cell": {"a": 4.216, "c": 31.844}, "sites": [["La", "3a", 0, 0, 0], ["Au", "3b", 0, 0, 0.5], ["Al", "6c", 0, 0, 0.1922], ["Al", "6c", 0, 0, 0.4183], ["Si", "6c", 0, 0, 0.2729]], "relaxed_in": "r²SCAN", "starting_structure": "a guess, made by putting other elements into another crystal's structure, and relaxing or resizing it with learned potentials"}, "values": {"sites": {"Au": {"isomer_shift_mm_per_s": null, "quadrupole_splitting_mm_per_s": 0.68, "Vzz_1e21_V_per_m2": 6.38, "asymmetry": 0, "Vzz_axis": "along c (towards a neighbouring Al)"}}}, "ground_state": {"method": "r²SCAN", "program": "dft", "energy_above_hull_meV_per_atom": 0, "magnetic_order": "none"}, "notes_on_the_results": {"notes": ["The parameters are for atoms at rest. Velocities are for the γ ray of 77.3 keV. The splitting has the sign of eQVzz, for the ground level's tabulated quadrupole moment Q of +547 mb (Stone, IAEA, INDC(NDS)-0833, 2021).", "At Au the isomer shift comes out as +5.62 mm/s.", "By Löwdin's projections in the DFT code, Au's d orbitals hold 9.47 electrons, and dxy + dx²−y² − (dxz + dyz)/2 − dz² is +0.01, with z along the axis of Vzz. These counts move charge from anions to cations, so they compare only between sites with like neighbours, and to about 0.03 electron. A positive imbalance makes Vzz more positive, but uneven p orbitals, which aren't counted, often outweigh it.", "The isomer shift is against a source in Pt, from the density at the nucleus by a straight line that is fitted to the measured shifts of 12 sites. It misses those by nearly a fifth of their range, so the shift isn't given as a value."]}, "run_times": {"this_property": ["r²SCAN single point with electric field gradients (8 atoms, 2,646 k-points): 71 s on 4 vCPUs (Intel Xeon).", "r²SCAN single point with electric field gradients on a coarser k-mesh as a check (8 atoms, 1,250 k-points): 26 s on 4 vCPUs (Intel Xeon).", "r²SCAN single point (8 atoms, 675 k-points): 14 s on 4 vCPUs (AMD EPYC).", "Together these used 7.4 vCPU-minutes."]}}